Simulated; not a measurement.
{"property": "segregation of a dopant, solute or vacancy to a planar fault", "host": "Al", "host_structure": "fcc", "fault": "intrinsic stacking fault on (1 1 1)", "guest": "As on a site of Al", "series": ["Guests on sites of Al at the intrinsic stacking fault on (1 1 1) in fcc Al"], "definition": "A segregation energy is that of the cell with the guest at a site, less that with it at the reference, 12.7 Å from the fault's middle. A negative one means that the fault binds the guest.", "method": "r²SCAN in VASP 6.6.1, with plane waves and PAW, in a fixed periodic cell of 132 sites, in which the faults lie 25 Å apart and the guest 9.8 Å from its images. The learned potential PET-MAD, which knows no charge, relaxed 15 starts, with the guest or its neighbours pushed off each site. r²SCAN relaxed every atom, from each ideal site, with no shake to break a start's symmetry. It took the PAW files Al and As, and our own optimiser moved the atoms. Any Bader charges are critic2's, on VASP's grid, and any moments are within the PAW spheres. The plane waves had a cutoff of 350 eV, with Gaussian smearing of 0.2 eV, and energies are taken to zero width. It was relaxed on 4×4×1 k-points, and its energy is on 10×10×3. Each final structure was run with and without spin, on the coarser mesh, and the lower state kept. PBEsol and RPBE repeated the main sites as single points on r²SCAN's structures, at 350 and 350 eV. The structures were scaled by 1.007 for PBEsol and 1.018 for RPBE, which brings the pure host to that functional's own volume. There is no spin–orbit coupling, and no vibration or temperature. Neighbours are listed out to 3.44 Å, or to 1.22 times the nearest one's distance if that is more. The clean fault's and the perfect crystal's values are from smaller cells, with their own meshes and cutoffs.", "known_errors": "No segregation energy has been checked directly. The changes that they imply in an intrinsic fault's energy missed their check against four measured alloys of Cu and Ag, with 5 to 10% of solute: all fell, as measured, but the median error was 75% (8 mJ/m²), and the three of Cu fell too far. Wider or longer cells, or denser k-meshes, moved the energies of ten substitutional solutes in nonmagnetic elemental metals by 0.005 eV (5%) on average, and at most by 0.02. Larger cells weren't tried in compounds. A search with three times the starts and no symmetry changed one of 13 cases drawn at random, none of them an interstitial, by over 0.01 eV. That was Ni in TiN, by 0.06, which can leave its site in several directions. A metal's expansion is an estimate, corrected by the finer mesh's stress and a guessed stiffness, and can differ by 0.05 Å from its relaxed structure's. Any checks and tests that are quoted were made in another program, our DFT code, on like cells. On six nonmagnetic solutes in metals, the two programs' segregation energies differed on average by 0.005 eV (6%) in r²SCAN, and 0.006 (9%) in PBEsol and RPBE.", "segregation_energy_on_the_site_nearest_the_fault's_middle_eV": {"r2SCAN": -0.104, "PBEsol": -0.09, "RPBE": -0.089}, "agreement": "The methods agree on the sign. They span 0.015, or 16% of their mean size.", "sites": [{"height_ang": -1.17, "segregation_energy_eV": {"r2SCAN": -0.104, "PBEsol": -0.09, "RPBE": -0.089}, "r2SCAN": {"without_the_guest": {"stacking": "hexagonal", "neighbours_ang": "6 Al at 2.821, 3 Al at 2.832, 3 Al at 2.846"}, "neighbours_ang": "3 Al at 2.827, 6 Al at 2.847, 3 Al at 2.902", "move_off_the_site_ang": 0.05, "bader_charge_e": -1.5, "segregation_on_the_coarser_mesh_eV": -0.061}}, {"height_ang": -3.48, "segregation_energy_eV": {"r2SCAN": -0.014, "PBEsol": -0.011, "RPBE": -0.011}, "r2SCAN": {"without_the_guest": {"stacking": "cubic", "neighbours_ang": "3 Al at 2.816, 6 Al at 2.821, 3 Al at 2.832"}, "neighbours_ang": "3 Al at 2.810, 6 Al at 2.849, 3 Al at 2.897", "move_off_the_site_ang": 0.05, "bader_charge_e": -1.5, "segregation_on_the_coarser_mesh_eV": 0.024}}, {"height_ang": -5.78, "segregation_energy_eV": {"r2SCAN": -0.025}, "r2SCAN": {"without_the_guest": {"stacking": "cubic", "neighbours_ang": "3 Al at 2.816, 9 Al at 2.821"}, "neighbours_ang": "3 Al at 2.834, 6 Al at 2.847, 3 Al at 2.874", "move_off_the_site_ang": 0.03, "bader_charge_e": -1.5, "segregation_on_the_coarser_mesh_eV": -0.006}}, {"height_ang": -10.39, "segregation_energy_eV": {"r2SCAN": 0.008}, "r2SCAN": {"without_the_guest": {"stacking": "cubic", "neighbours_ang": "12 Al at 2.822"}, "neighbours_ang": "12 Al at 2.850", "move_off_the_site_ang": 0.0, "bader_charge_e": -1.5, "segregation_on_the_coarser_mesh_eV": 0.017}}, {"height_ang": -12.69, "role": "the reference", "stands_at_eV": 0.0, "r2SCAN": {"without_the_guest": {"stacking": "cubic", "neighbours_ang": "12 Al at 2.822"}, "neighbours_ang": "12 Al at 2.848", "move_off_the_site_ang": 0.0, "bader_charge_e": -1.5}}], "change_in_the_fault's_energy_for_each_percent_of_those_sites_mJ_per_m2": {"about": "It's an estimate for dilute guests spread at random, with no segregation. One part sums the energies on the 6 atomic planes of Al nearest the fault, and is uncertain by about 1.1, from the reference alone. The other is from the clean fault's energies in our DFT code under biaxial strains of ±2%, as each per cent changes the lattice by +0.065%, taken as alike along all axes.", "r2SCAN": -6.7, "its_parts": {"from_the_sites": -6.6, "from_the_lattice": 0.0}}, "relaxation_volume_at_the_reference_from_the_cell's_pressure_r2SCAN_ang3": 3.1, "clean_fault_r2SCAN": {"energy_mJ_per_m2": 161, "expansion_along_the_normal_ang": 0.05, "volume_for_each_site_ang3": 15.9}, "perfect_crystal_r2SCAN": {"space_group": "Fm-3m (225)", "unstrained_cell_to_which_the_indices_refer": {"a_ang": 3.989, "b_ang": 3.989, "c_ang": 3.989, "alpha": 90.0, "beta": 90.0, "gamma": 90.0}, "bulk_modulus_at_fixed_shape_and_sites_GPa": 93}, "structures_r2SCAN": {"about": "The atoms are those nearest the guest, in Å from it, with z along the fault's normal.", "cell_ang": [[8.462, -4.885, 0.0], [0.0, 9.771, 0.0], [0.0, 0.0, 25.387]], "at_a_height_of_-1.17_ang": ["As 0.000 0.000 0.000", "Al 1.435 0.828 -2.291", "Al 0.000 -1.656 -2.291", "Al -1.435 0.828 -2.291", "Al 1.432 2.460 0.052", "Al 2.847 0.010 0.052", "Al -1.415 -2.471 0.052", "Al 1.415 -2.471 0.052", "Al -2.847 0.010 0.052", "Al -1.432 2.460 0.052", "Al 1.422 0.821 2.393", "Al 0.000 -1.642 2.393", "Al -1.422 0.821 2.393", "Al -2.809 -1.622 -2.259", "Al 2.809 -1.622 -2.259", "Al 0.000 3.244 -2.259", "Al -2.807 -1.621 2.373", "Al 2.807 -1.621 2.373", "Al 0.000 3.241 2.373", "Al 0.000 0.000 4.687", "Al -1.408 -0.813 -4.573", "Al 0.000 1.626 -4.573", "Al 1.408 -0.813 -4.573", "Al -4.222 -2.437 0.055", "Al 0.000 4.875 0.055", "Al 4.222 -2.437 0.055", "Al 1.408 -4.086 -2.263", "Al -2.835 3.262 -2.263", "Al 1.408 -4.085 2.385", "Al -2.834 3.262 2.385"], "at_the_reference": ["As 0.000 0.000 0.000", "Al 1.423 2.465 0.000", "Al 2.846 0.000 0.000", "Al -1.423 -2.465 0.000", "Al 1.423 -2.465 0.000", "Al -2.846 0.000 0.000", "Al -1.423 2.465 0.000", "Al 1.425 0.822 -2.326", "Al -1.425 -0.822 2.326", "Al 1.425 -0.822 2.326", "Al 0.000 -1.645 -2.326", "Al 0.000 1.645 2.326", "Al -1.425 0.822 -2.326", "Al 2.810 1.622 2.300", "Al -2.810 -1.622 -2.300", "Al 0.000 -3.245 2.300", "Al 2.810 -1.622 -2.300", "Al -2.810 1.622 2.300", "Al 0.000 3.245 -2.300", "Al -4.231 -2.443 0.000", "Al 0.000 -4.885 0.000", "Al -4.231 2.443 0.000", "Al 2.828 -3.260 2.305", "Al 1.409 -4.079 -2.305", "Al -1.409 4.079 2.305", "Al -2.828 3.260 -2.305", "Al 1.407 0.812 4.616", "Al -1.407 -0.812 -4.616", "Al 0.000 -1.625 4.616", "Al 1.407 -0.812 -4.616"]}, "run_times": ["r²SCAN relaxation of the perfect crystal, in VASP (1 atoms): 258 s on 16 vCPUs (AMD EPYC).", "r²SCAN relaxation of a fault, with single points of it and of the perfect crystal, in VASP (11 atoms): 968 s on 32 vCPUs (AMD EPYC).", "a search of a guest's sites and forms on the learned potential PET-MAD (132 atoms): 55 s on 16 vCPUs (AMD EPYC).", "r²SCAN runs of the wide cell without a guest, in VASP, 2 runs (132 atoms): 2,401 to 4,060 s each on 32 vCPUs (AMD EPYC).", "r²SCAN relaxation and single point of a guest at one site, in VASP, 5 runs (132 atoms): 2,928 to 5,882 s each on 32 vCPUs (AMD EPYC, Intel Xeon).", "PBEsol search for the perfect crystal's volume, in VASP (1 atoms): 50 s on 16 vCPUs (AMD EPYC).", "PBEsol single points on r²SCAN's structures, in VASP, 3 runs (132 atoms): 1,376 to 7,493 s each on 32 vCPUs (AMD EPYC, Intel Xeon).", "RPBE search for the perfect crystal's volume, in VASP (1 atoms): 55 s on 16 vCPUs (AMD EPYC).", "RPBE single points on r²SCAN's structures, in VASP, 3 runs (132 atoms): 1,285 to 1,708 s each on 32 vCPUs (AMD EPYC, Intel Xeon)."]}